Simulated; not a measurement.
{"material": "amorphous LaAlO₃", "defect": "Ge in place of La", "method": "These results are calculated by density functional theory, in the hybrid HSE06 unless a key names another functional. The film is modelled by 6 periodic cells, with no surface, which were chosen from 8 for a low energy and a wide gap. First the learned potential PET-MAD-S 1.6 quenched them from the melt at about 60 K/ps, with springs to keep hot anions from pairing. r²SCAN then aged each by keeping whichever of over 100 local disturbances lowered it, and r²SCAN+rVV10 relaxed it to zero stress. Plain r²SCAN then relaxed its atoms once more. Each site is a random La atom of a cell. The film only relaxes about the defect, and isn't melted or annealed with it, so an impurity that was there during growth may be bonded otherwise. Our plane-wave PAW DFT code relaxed each charge at fixed volume and spin, first in r²SCAN (500 eV) from distorted starts and from the neighbouring charges' structures, and then in HSE06 (450 eV) from the best of those, at the k-point (¼, ¼, ¼), with Γ too for the band edges. Spin–orbit coupling and zero-point motion are left out. Charged cells have Kumagai and Oba's correction, and vertical levels that of Gake et al., both in our own code, with the film's dielectric constants from perturbation theory in r²SCAN, at Γ in one to three of its cells.", "known_error": "In our tests, mostly on vacancies, H and main-group guests in oxides and nitrides, a site's thermodynamic level in HSE06 moved by 0.05 eV in VASP at the same structures (root mean square), by 0.2 in a cell four times as large, and by 0.2 with 60% more starts, which moved a mean of six sites by 0.1. Most hardly moved, and a few by 1 eV or more. Those starts moved HSE06's vertical levels by 0.4 eV, and formation energies in both HSE06 and r²SCAN by 0.2, apart from two sites in Si₃N₄. Where we compared them, HSE06's gaps of such cells lay from about 1.5 eV under measured ones (SiO₂ and AlN) to about 1 over (Nb₂O₅), so whether a level near an edge is in a real film's gap isn't settled.", "check_against_measurements": "In HSE06, eleven vertical levels in amorphous oxides were 0.9 eV from measured absorption, photoemission and detrapping energies (root mean square), which misses our bar of 0.6, though an absorption also has the attraction that these leave out. The error in a change was 1.2 eV, against 2.1 for predicting none. HSE06's thermodynamic levels in two silicate glasses failed against redox potentials in melts: under 80% of pairs were in order, and changes were worse than predicting none. A melt compensates each charge and these cells don't, and the errors follow the defect's charge, by about 1 eV for each unit.", "definitions": "A level is the Fermi level at which two relaxed charges are equal in energy, whatever barrier lies between them. A vertical level keeps the atoms of its first charge, and has no attraction between electron and hole. Each method's edges are its own highest filled and lowest empty levels of the same cell with nothing added. They can be tail states, and they and the film's own traps can lie on the miscoordinated atoms that a fast quench leaves. U is the level at which a charge gains an electron less that at which it loses one. It is given only at sites where every carrier is on or beside the defect, and the spin on the Ge changes in both steps with no bond between anions made or broken, so its mean needn't be the difference of the mean levels. A carrier counts as spread if under about half of it lies in a sphere of 15 atoms' volume. So small a cell can't hold a shallow, hydrogen-like state. A state with no unpaired electron is spin-restricted. Each method has its own state of each charge, which is the lowest that it found, except that one with a spread carrier has to be 0.7 eV lower to count, and one with a carrier trapped elsewhere 0.5 eV. Charges that weren't tried can be lower, as the film itself can trap further carriers. A bond is any contact within 0.45 Å of the covalent radii's sum that no third atom bridges at over 80°. Formation energies have the Fermi level at the method's own valence edge, and exchange atoms with Ge and double hcp La. They leave out what the glass itself gained, where undoing the defect shows a gain. If the Ge held all the change, its formal valence would be the charge plus 3. An atom's spin or share is that in its Voronoi cell.", "charges_tried": ["+1", "0", "−1"], "site": "2 of 6", "place_angstrom": [11.61, 0.79, 6.89], "bonds_of_the_La_that_was_there_in_r2scan": "O at 2.36, O at 2.37, O at 2.40, O at 2.41, O at 2.52, O at 2.55 Å", "the_host_cells_atoms_by_number_of_bonds_in_r2scan": {"Al": {"4": 21}, "La": {"6": 4, "7": 9, "8": 5, "9": 3}, "O": {"3": 17, "4": 43, "5": 3}}, "structure_before_relaxing_made_from_the_r2scan_host": {"lattice_angstrom": [[11.411, -0.065, 0.473], [-0.072, 11.292, -0.058], [0.481, -0.054, 11.593]], "positions_angstrom": {"Al1": [11.92, 5.52, 1.99], "Al2": [7.65, 8.76, 8.84], "Al3": [3.62, 9.73, 10.02], "Al4": [2.26, 4.85, 5.57], "Al5": [9.8, 1.09, 1.59], "Al6": [4.79, 3.87, 7.69], "Al7": [2.15, 7.43, 3.64], "Al8": [1.24, 0.4, 2.74], "Al9": [10.94, 6.61, 10.83], "Al10": [7.54, 11.59, 9.66], "Al11": [1.24, 2.41, 1.08], "Al12": [5.51, 10.56, 7.52], "Al13": [8.91, 5.59, 6.35], "Al14": [5.72, 2.47, 2.83], "Al15": [5.04, 7.95, 3.65], "Al16": [11.21, 4.38, 7.81], "Al17": [11.03, 9.11, 3.89], "Al18": [5.98, 10.92, 4.45], "Al19": [9.51, 6.64, 3.52], "Al20": [9.07, 0.08, 4.43], "Al21": [2.03, 7.95, 8.75], "La22": [8.03, 2.12, 7.08], "La23": [11.22, 7.58, 7.05], "La24": [10.89, 3.4, 4.6], "La25": [10.33, 2.48, 10.2], "La26": [2.59, 9.81, 5.88], "La27": [4.68, 11.22, 0.88], "La28": [6.4, 4.93, 4.74], "La29": [2.49, 4.85, 9.91], "La30": [4.94, 7.1, 7.62], "La31": [2.52, 1.21, 9.29], "La32": [8.25, 9.52, 1.08], "La33": [7.91, 5.55, 9.33], "La34": [8.18, 4.66, 1.39], "La35": [7.71, 8.44, 5.52], "La36": [4.89, 7.22, 0.02], "La37": [5.85, 3.12, 10.69], "La38": [0.9, 8.65, 0.45], "La39": [3.65, 1.87, 5.25], "La40": [10.57, 10.08, 9.61], "La41": [3.56, 4.71, 2.23], "O42": [9.11, 0.75, 8.87], "O43": [8.82, 0.12, 2.7], "O44": [9.65, 6.81, 5.29], "O45": [10.56, 2.89, 7.22], "O46": [4.68, 3.48, 3.88], "O47": [9.83, 9.89, 4.88], "O48": [9.22, 5.48, -0.69], "O49": [0.68, 5.33, 6.11], "O50": [7.92, 3.22, 9.22], "O51": [4.08, 0.08, 10.56], "O52": [10.43, 5.29, 2.9], "O53": [11.34, 1.49, 2.53], "O54": [7.36, 6.26, 6.75], "O55": [5.52, 7.23, 5.2], "O56": [8.68, 4.12, 5.49], "O57": [3.75, 9.01, 11.64], "O58": [9.81, 11.26, 0.18], "O59": [1.78, 3.25, 4.93], "O60": [10.53, 8.25, 11.41], "O61": [6.6, 7.56, 9.55], "O62": [9.93, 1.41, 5.13], "O63": [9.84, 5.5, 7.81], "O64": [6.07, 9.25, 0.84], "O65": [1.69, 0.32, 4.42], "O66": [11.75, 6.11, 0.35], "O67": [5.41, 0.83, 3.42], "O68": [0.8, 8.3, 4.4], "O69": [10.1, 8.11, 2.78], "O70": [1.58, 6.9, 2.04], "O71": [3.97, 3.02, 9.0], "O72": [4.21, 9.69, 8.34], "O73": [3.37, 7.13, 9.54], "O74": [4.88, 10.88, 5.86], "O75": [2.4, 1.2, 1.7], "O76": [0.5, 7.11, 8.93], "O77": [2.4, 7.83, 7.04], "O78": [4.92, 2.62, 1.3], "O79": [9.18, 8.35, 8.1], "O80": [8.06, 9.93, 10.06], "O81": [2.54, 0.83, 6.97], "O82": [7.84, 6.34, 3.25], "O83": [6.92, 0.94, 11.19], "O84": [3.41, 8.65, 3.8], "O85": [6.45, 0.52, 8.38], "O86": [5.79, 3.03, 6.52], "O87": [11.96, 4.01, 9.31], "O88": [1.6, 2.62, 10.98], "O89": [6.64, 9.19, 7.42], "O90": [9.86, 2.6, 12.53], "O91": [7.56, -0.02, 5.32], "O92": [5.54, 5.1, 8.67], "O93": [6.94, 5.09, 11.51], "O94": [2.67, 5.9, 4.26], "O95": [6.22, 9.33, 3.75], "O96": [4.9, 6.7, 2.41], "O97": [0.39, 9.89, 7.0], "O98": [1.85, 9.47, 9.71], "O99": [3.58, 5.05, -0.03], "O100": [11.72, 0.84, 9.28], "O101": [1.25, 4.02, 1.84], "O102": [11.96, 10.05, 2.72], "O103": [3.56, 4.73, 6.75], "O104": [7.18, 3.36, 3.02], "Ge105": [11.61, 0.79, 6.89]}}, "gap_in_hse06_ev": 5.29, "gap_in_r2scan_ev": 4.23, "levels": [{"charges": "+1/0", "above_valence_edge_in_hse06_ev": 3.61, "below_conduction_edge_in_hse06_ev": 1.68, "above_valence_edge_in_r2scan_ev": 2.64}, {"charges": "0/−1", "above_valence_edge_in_hse06_ev": 2.24, "below_conduction_edge_in_hse06_ev": 3.06, "above_valence_edge_in_r2scan_ev": 1.46}, {"charges": "+1/−1", "above_valence_edge_in_hse06_ev": 2.92, "below_conduction_edge_in_hse06_ev": 2.37, "above_valence_edge_in_r2scan_ev": 2.05}], "vertical_levels": [{"from_charge": "0", "to_charge": "+1", "above_valence_edge_in_hse06_ev": 0.28, "below_conduction_edge_in_hse06_ev": 5.02}, {"from_charge": "0", "to_charge": "−1", "above_valence_edge_in_hse06_ev": 3.72, "below_conduction_edge_in_hse06_ev": 1.57}, {"from_charge": "−1", "to_charge": "0", "above_valence_edge_in_hse06_ev": 0.85, "below_conduction_edge_in_hse06_ev": 4.45}], "u_by_charge_in_hse06_ev": {"0": -1.37}, "states_in_hse06": [{"charge": "+1", "unpaired_electrons": 0, "lowest_of_the_charges_tried_at_fermi_levels": "below 2.92 eV", "formation_energy_in_r2scan_ev": 3.69, "correction_included_in_hse06_ev": -0.05, "bonds_of_the_added_Ge": "O at 1.75, O at 1.78, O at 1.78, O at 1.79 Å", "other_minima": [{"uncorrected_energy_over_this_in_hse06_ev": 0.65, "unpaired_electrons": 0}], "unpaired_electrons_tried_in_either_method": [0], "starts": {"HSE06": 2, "r²SCAN": 8}, "largest_force_ev_per_angstrom": 0.024, "relaxed_positions_of_atoms_that_moved_over_0.15_angstrom": {"Al13": [8.98, 5.41, 6.32], "Al16": [11.4, 4.21, 7.82], "La22": [8.05, 1.93, 7.0], "La24": [10.97, 3.1, 4.57], "La25": [10.18, 2.58, 10.29], "La26": [2.35, 10.03, 5.71], "La31": [2.6, 1.29, 9.45], "La35": [7.67, 8.28, 5.41], "O44": [9.76, 6.65, 5.31], "O45": [11.1, 2.54, 7.14], "O47": [9.58, 9.71, 4.72], "O49": [0.86, 5.34, 6.29], "O54": [7.48, 6.16, 6.72], "O56": [8.75, 3.91, 5.53], "O59": [1.89, 3.41, 4.73], "O63": [9.92, 5.18, 7.76], "O65": [1.91, 0.46, 4.24], "O69": [10.17, 7.95, 2.73], "O73": [3.29, 7.05, 9.31], "O75": [2.36, 1.08, 1.49], "O77": [1.99, 8.19, 7.01], "O81": [2.24, 1.12, 7.01], "O94": [2.73, 6.04, 4.32], "O97": [0.06, 10.68, 6.71], "O103": [3.69, 4.67, 6.67], "Ge105": [11.87, 1.0, 7.6]}}, {"charge": "0", "unpaired_electrons": 1, "carriers": "on or beside the defect", "formation_energy_in_r2scan_ev": 6.33, "bonds_of_the_added_Ge": "O at 1.78, O at 1.79, O at 1.80 Å", "atoms_with_most_spin": [{"atom": "Ge105", "spin": 0.55}, {"atom": "O81", "spin": 0.12, "from_the_added_atom_angstrom": 1.8, "bonds": "Ge at 1.80, La at 2.42, La at 2.50, La at 2.69 Å"}], "unpaired_electrons_tried_in_either_method": [1], "starts": {"HSE06": 2, "r²SCAN": 13}, "largest_force_ev_per_angstrom": 0.034, "relaxed_positions_of_atoms_that_moved_over_0.15_angstrom": {"Al3": [3.62, 9.57, 10.02], "Al4": [2.25, 4.77, 5.39], "Al16": [11.44, 4.35, 7.85], "Al21": [1.88, 8.37, 8.55], "La24": [10.87, 3.17, 4.55], "La25": [10.5, 2.58, 10.39], "La26": [2.48, 9.91, 5.81], "La29": [2.67, 5.23, 9.74], "La30": [4.86, 7.33, 7.55], "La36": [5.01, 7.33, 0.1], "La39": [3.55, 1.96, 5.13], "O42": [9.1, 1.01, 9.1], "O45": [11.1, 2.75, 7.17], "O47": [9.76, 9.76, 4.89], "O50": [7.64, 3.39, 9.11], "O51": [4.18, -0.05, 10.5], "O56": [8.75, 3.99, 5.55], "O59": [1.77, 3.35, 4.45], "O62": [9.83, 1.36, 5.28], "O63": [9.93, 5.29, 7.83], "O65": [2.0, 0.31, 4.27], "O72": [4.06, 9.88, 8.23], "O73": [3.34, 7.69, 9.53], "O74": [4.79, 11.0, 5.85], "O75": [2.38, 1.1, 1.52], "O77": [2.56, 7.78, 6.97], "O81": [2.2, 1.07, 6.92], "O87": [12.13, 4.06, 9.39], "O88": [1.29, 2.22, 10.95], "O92": [5.02, 5.29, 8.52], "O97": [0.75, 9.5, 7.49], "O98": [1.79, 9.69, 9.88], "O99": [3.58, 5.25, -0.09], "O101": [1.32, 4.0, 1.54], "O103": [3.38, 4.13, 6.54], "Ge105": [11.82, 1.13, 7.41]}}, {"charge": "−1", "unpaired_electrons": 0, "carriers": "on or beside the defect", "lowest_of_the_charges_tried_at_fermi_levels": "above 2.92 eV", "formation_energy_in_r2scan_ev": 7.8, "correction_included_in_hse06_ev": 0.24, "bonds_of_the_added_Ge": "O at 1.88, O at 1.92, O at 1.94 Å", "unpaired_electrons_tried_in_either_method": [0, 2], "starts": {"HSE06": 2, "r²SCAN": 28}, "largest_force_ev_per_angstrom": 0.024, "relaxed_positions_of_atoms_that_moved_over_0.15_angstrom": {"Al3": [3.61, 9.57, 10.04], "Al4": [2.25, 4.8, 5.43], "Al16": [11.38, 4.31, 7.83], "Al21": [1.89, 8.33, 8.57], "La24": [10.87, 3.19, 4.61], "La25": [10.53, 2.55, 10.36], "La26": [2.43, 9.95, 5.84], "La29": [2.64, 5.2, 9.75], "La30": [4.86, 7.31, 7.56], "La39": [3.54, 1.96, 5.21], "O42": [9.09, 1.0, 9.1], "O45": [11.0, 2.72, 7.19], "O50": [7.63, 3.38, 9.12], "O51": [4.18, -0.05, 10.5], "O59": [1.8, 3.35, 4.51], "O62": [9.65, 1.47, 5.14], "O63": [9.91, 5.32, 7.83], "O65": [2.07, 0.32, 4.23], "O72": [4.06, 9.85, 8.25], "O73": [3.35, 7.66, 9.56], "O74": [4.77, 10.98, 5.86], "O75": [2.36, 1.1, 1.48], "O76": [0.65, 7.06, 8.94], "O77": [2.57, 7.75, 6.98], "O81": [2.25, 1.05, 6.96], "O87": [12.1, 4.08, 9.37], "O88": [1.34, 2.33, 10.94], "O92": [5.12, 5.29, 8.58], "O97": [0.77, 9.43, 7.54], "O98": [1.8, 9.66, 9.9], "O99": [3.55, 5.24, -0.07], "O101": [1.3, 4.01, 1.6], "O103": [3.41, 4.27, 6.6], "Ge105": [11.73, 0.94, 7.33]}}]}